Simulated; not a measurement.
{"formula": "CaLaMgAl2Si3O12(OH)", "space_group": "P2_1/m", "property": "large polarons", "method": {"name": "r²SCAN, by Fröhlich's model and Feynman's solution of it, from the band masses, the Born charges and the vibrations at Γ", "program": "dft", "known_error": "In our tests on six simple semiconductors and halides, the electrons' coupling lay within 20% of the value that follows from measurements in five (listed by Devreese, arXiv:cond-mat/0004497) and was half of it in CuCl (whose measured phonon we took from memory), and holes, edges of d or f bands and compounds of Pb, Bi or Po weren't tested."}, "notes": ["Masses are in electron masses, at the polar phonons' energy from each band edge, and α is the Fröhlich coupling. The model leaves out short-range forces, which can trap a carrier whatever its α.", "Here k is in the reciprocal vectors of the cell that is given.", "The remaining notes are on the crystal's structure and ground state.", "The gap in r²SCAN is typically 20 to 30% too narrow, by our tests."], "structure": {"cell": {"a": 8.921, "b": 5.667, "c": 10.113, "beta": 114.45}, "sites": [["Ca", "2e", 0.2368, 0.25, 0.348], ["La", "2e", 0.4071, 0.25, 0.0741], ["Mg", "2e", 0.2922, 0.25, 0.711], ["Al", "2a", 0, 0, 0], ["Al", "2c", 0, 0, 0.5], ["H", "2e", 0.0552, 0.25, 0.8183], ["Si", "2e", 0.6643, 0.25, 0.4612], ["Si", "2e", 0.6846, 0.25, 0.7821], ["Si", "2e", 0.8178, 0.25, 0.1815], ["O", "2e", 0.0465, 0.25, 0.6253], ["O", "2e", 0.079, 0.25, 0.9226], ["O", "2e", 0.4884, 0.25, 0.3259], ["O", "2e", 0.535, 0.25, 0.8295], ["O", "2e", 0.6233, 0.25, 0.6058], ["O", "2e", 0.9367, 0.25, 0.0926], ["O", "2e", 0.9565, 0.25, 0.3519], ["O", "4f", 0.2058, 0.5114, 0.1567], ["O", "4f", 0.2347, 0.5071, 0.5352], ["O", "4f", 0.3058, 0.5246, 0.8588]], "relaxed_in": "r²SCAN", "starting_structure": "a calculated one from the Materials Project"}, "values": {"electron_frohlich_coupling": 31.9, "electron_polaron_binding_meV": null, "electron_polaron_mass_m_e": null, "hole_frohlich_coupling": 13.0, "hole_polaron_binding_meV": null, "hole_polaron_mass_m_e": null, "mean_longitudinal_polar_phonon_meV": 59}, "ground_state": {"method": "r²SCAN", "program": "dft", "energy_above_hull_meV_per_atom": 0, "magnetic_order": "none"}, "notes_on_the_results": {"notes": ["ε∞ is 3.08 and ε₀ is 13.2, and 1/ε∞ − 1/ε₀, as a mean over directions, is 0.245. The longitudinal polar modes that screen most lie between 17 and 136 meV. One mean stands for them only roughly.", "Electrons, at the zone-boundary point k = (0.5, 0, 0): the conductivity mass is 43, and α uses ⟨√m⟩² = 68. Summed over the polar modes, α is 31.85, and with a mean phonon of 61 meV the length √(ħ/2mω) is 1.0 Å. The polaron is bound by 6790 meV, and its mass is 2200000. With the band's anisotropy, the coupling is taken to add to the polaron's mass as α = 40.43 would in a round band. By direction and band, the masses run from about 29 to 360 or more, so one mass stands for them only roughly. The polaron's binding and mass count as no value, since so strongly coupled a carrier may well trap itself and hop, which a large polaron's model doesn't describe.", "Holes, at the zone-boundary point k = (0.5, 0.5, −0.5): the conductivity mass is 9.2, and α uses ⟨√m⟩² = 11, over 2 bands. Summed over the polar modes, α is 13.05, and with a mean phonon of 61 meV the length √(ħ/2mω) is 2.4 Å. The polaron is bound by 1270 meV, and its mass is 9600. With the band's anisotropy, the coupling is taken to add to the polaron's mass as α = 15.92 would in a round band. The bands' mixing, which is left out, would make the polaron heavier. By direction and band, the masses run from about 3.8 to 31 or more, so one mass stands for them only roughly. The polaron's binding and mass count as no value, since so strongly coupled a carrier may well trap itself and hop, which a large polaron's model doesn't describe."]}, "run_times": {"this_property": ["r²SCAN DFPT Γ-point phonons, permittivity and Born charges with their ground state (44 atoms, 24 k-points, further k-points of its own for the field's response): 2.4 min on 16 vCPUs (Intel Xeon).", "r²SCAN single point with band energies, 2 runs (44 atoms, 24 k-points, bands at 105 k-points): 53 to 60 s each on 16 vCPUs (Intel Xeon).", "Together these used 69 vCPU-minutes."]}}